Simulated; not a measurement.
{"formula": "CrCo4Ga3", "space_group": "P4/mmm", "property": "Bader charges", "method": {"name": "r²SCAN, with Bader's analysis of the density", "program": "our DFT code", "known_error": "In our tests on over 100 crystals, our DFT code's and VASP's mean charges of an element differed by 0.01 e in the median, and by about 0.3 e at most, in perchlorates, where our DFT code's match a calculation with all the electrons."}, "notes": ["Sites are numbered by element in the order of the structure's list, and are given only where an element's atoms differ by 0.05 e or more.", "A Bader charge is not an oxidation state: in a salt it's usually smaller, and in an alloy it also counts how the atoms share the space.", "Our own script averages the atoms' charges, and gives any maximum of the density on a bond between two like atoms of a non-metal or metalloid to those atoms.", "Electrons between the atoms, as in an electride, count as an atom's unless the density has a maximum there.", "The remaining notes are on the crystal's structure and ground state.", "r²SCAN puts the magnetic metals Cr, Fe and Co too low in energy beside many of their compounds, so one that has been made can seem unstable, most of all where that element is among its competing phases.", "r²SCAN can give a metal moments that are too large, or that the real one lacks, and can choose the wrong order."], "caution": "The crystal's structure or ground state is in some doubt; see the notes after the results.", "structure": {"cell": {"a": 2.846, "c": 11.455}, "sites": [["Cr", "1a", 0, 0, 0], ["Co", "2h", 0.5, 0.5, 0.1231], ["Co", "2h", 0.5, 0.5, 0.3762], ["Ga", "1b", 0, 0, 0.5], ["Ga", "2g", 0, 0, 0.2467]], "relaxed_in": "r²SCAN", "starting_structure": "a calculated one from the Alexandria database"}, "values": {"mean_charges_e": {"Cr": 0.7, "Co": -0.39, "Ga": 0.29}, "charges_of_unlike_sites_e": {"Co1": -0.44, "Co2": -0.35, "Ga1": 0.34, "Ga2": 0.27}, "mean_basin_volumes_Å3": {"Cr": 10.0, "Co": 12.1, "Ga": 11.5}}, "ground_state": {"method": "r²SCAN", "program": "our DFT code", "energy_above_hull_meV_per_atom": 37, "magnetic_order": "antiferromagnetic", "kind_of_order_is_decided_in_this_method": false}, "notes_on_the_results": {"notes": ["The remaining notes are on the crystal's structure and ground state.", "The magnetic order is undecided, since the lowest states are too close to rank with confidence."]}, "run_times": {"this_property": ["Our DFT code, r²SCAN single point with Bader charges (16 atoms, 576 k-points, spin-polarised): 78 s on 16 vCPUs (AMD EPYC)."]}}